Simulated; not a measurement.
{"formula": "Cd4Te3S", "space_group": "Pmn2_1", "property": "electric field gradients and quadrupole couplings", "method": {"name": "r²SCAN+rVV10", "program": "dft", "known_error": "In our tests on 74 crystals, 83 quadrupole couplings of various elements lay typically 10% from the measured ones, and within 25% four times in five, though small ones can be far off."}, "notes": ["The gradients are for atoms at rest. Vzz is the tensor's principal value of largest size. A coupling is the size of eQVzz/h, for the isotope's tabulated quadrupole moment Q (Stone, IAEA, INDC(NDS)-0833, 2021). A site's number counts its element's sites in the structure's order.", "Spin–orbit coupling is left out, which can move the gradients at and beside Te. In our tests it moved some heavy elements' by next to nothing, and Bi's in Bi₂Se₃ by over half.", "The remaining notes are on the crystal's structure and ground state.", "The gap in r²SCAN+rVV10 is typically 20 to 30% too narrow, by our tests.", "With spin–orbit coupling a gap in r²SCAN+rVV10 is usually too narrow, so it needn't be nearer the real one than the gap without."], "caution": "The crystal's structure or ground state is in some doubt; see the notes after the results.", "values": {"sites": {"Cd1": {"Vzz_1e21_V_per_m2": -2.42, "asymmetry": 0.29}, "Cd2": {"Vzz_1e21_V_per_m2": -2.44, "asymmetry": 0.46}, "Cd3": {"Vzz_1e21_V_per_m2": -2.14, "asymmetry": 0.51}, "Te1": {"Vzz_1e21_V_per_m2": -4.43, "asymmetry": 0.63}, "Te2": {"Vzz_1e21_V_per_m2": -3.67, "asymmetry": 0.37}, "S": {"Vzz_1e21_V_per_m2": -0.42, "asymmetry": 0.07, "Vzz_axis": "at 42° to its shortest bond (to Cd)", "isotope": "33S", "quadrupole_coupling_size_MHz": 0.711, "highest_NQR_line_MHz": 0.356}}}, "structure": {"cell": {"a": 8.967, "b": 7.758, "c": 7.35}, "sites": [["Cd", "2a", 0, 0.1373, 0], ["Cd", "2a", 0, 0.8262, 0.4629], ["Cd", "4b", 0.2339, 0.6756, 0.0019], ["Te", "2a", 0, 0.1593, 0.6167], ["Te", "4b", 0.248, 0.3298, 0.1184], ["S", "2a", 0, 0.8284, 0.1166]], "relaxed_in": "r²SCAN+rVV10", "starting_structure": "a calculated one from the Alexandria database"}, "ground_state": {"method": "r²SCAN+rVV10", "program": "dft", "energy_above_hull_meV_per_atom": 14, "magnetic_order": "none"}, "notes_on_the_results": {"notes": ["Among the atoms of S, Vzz lies along 2 different directions.", "By Löwdin's projections, S's p orbital along the axis of Vzz holds 1.75 electrons, and the two across it 1.74 each on average. These counts move charge from anions to cations, so they compare only between sites with like neighbours, and to about 0.03 electron. In our tests an imbalance of under 0.2 electron followed the gradient poorly.", "The remaining notes are on the crystal's structure and ground state.", "The ground state's band edges weren't searched for again with spin–orbit coupling, so its gap with that may be too wide."]}, "run_times": {"this_property": ["r²SCAN+rVV10 single point with electric field gradients (16 atoms, 96 k-points): 26 s on 16 vCPUs (AMD EPYC).", "r²SCAN+rVV10 single point (16 atoms, 96 k-points): 28 s on 16 vCPUs (AMD EPYC).", "Together these used 14 vCPU-minutes."]}}